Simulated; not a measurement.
{"formula": "MgRh2Se4", "space_group": "Fd-3m", "property": "large polarons", "method": {"name": "r²SCAN, by Fröhlich's model and Feynman's solution of it, from the band masses, the Born charges and the vibrations at Γ", "program": "dft", "known_error": "In our tests on six simple semiconductors and halides, the electrons' coupling lay within 20% of the value that follows from measurements in five (listed by Devreese, arXiv:cond-mat/0004497) and was half of it in CuCl (whose measured phonon we took from memory), and holes, edges of d or f bands and compounds of Pb, Bi or Po weren't tested."}, "notes": ["Spin–orbit coupling is left out. Where an edge is made of the levels of Se, other than s levels, it can change that carrier's mass severalfold, and the other values change with the mass.", "Masses are in electron masses, at the polar phonons' energy from each band edge, and α is the Fröhlich coupling. The model leaves out short-range forces, which can trap a carrier whatever its α.", "Here k is in the reciprocal vectors of the cell that is given."], "caution": "Some of these results are doubtful; see the notes after them.", "values": {"electron_frohlich_coupling": 0.08, "electron_polaron_binding_meV": 2.5, "electron_polaron_mass_m_e": 0.36, "hole_frohlich_coupling": 0.18, "hole_polaron_binding_meV": 5.5, "hole_polaron_mass_m_e": 1.6, "mean_longitudinal_polar_phonon_meV": 31}, "structure": {"origin_choice": 2, "cell": {"a": 10.62}, "sites": [["Mg", "8a", 0.125, 0.125, 0.125], ["Rh", "16d", 0.5, 0.5, 0.5], ["Se", "32e", 0.2653, 0.2653, 0.2653]], "relaxed_in": "r²SCAN", "starting_structure": "a calculated one from the Alexandria database"}, "ground_state": {"method": "r²SCAN", "program": "dft", "energy_above_hull_meV_per_atom": 32, "magnetic_order": "none"}, "notes_on_the_results": {"notes": ["ε∞ is 12.29 and ε₀ is 13.4, and 1/ε∞ − 1/ε₀, as a mean over directions, is 0.00675. The longitudinal polar modes that screen most lie between 16 and 35 meV.", "Electrons, at a point near k = (0.89, 0, 0): the conductivity mass is 0.36, and α uses ⟨√m⟩² = 0.31. Summed over the polar modes, α is 0.08, and with a mean phonon of 31 meV the length √(ħ/2mω) is 19.9 Å. The polaron is bound by 2.5 meV, and its mass is 0.36.", "Holes, at a point near k = (0.59, 0.59, 0): the conductivity mass is 1.6, and α uses ⟨√m⟩² = 1.6. Summed over the polar modes, α is 0.18, and with a mean phonon of 31 meV the length √(ħ/2mω) is 8.9 Å. The polaron is bound by 5.5 meV, and its mass is 1.6. With the band's anisotropy, the coupling adds to the polaron's mass, to first order, as α = 0.22 would in a round band. By direction and band, the masses run from about 0.60 to 3.9 or more, so one mass stands for them only roughly.", "Each band within 0.12 eV of an edge is calculated out to 0.4 Å⁻¹ from it, and interpolated smoothly between the calculated directions. The conductivity mass is from the carriers' mean squared speed in those bands, by Boltzmann's weights. Their kT is set to two fifths of the phonons' energy, so that a parabolic band's current would be carried at that energy.", "For the coupling and the range of masses, a band is taken as a parabola in each direction, which understates α and the polaron's mass where it flattens further out. Where it doesn't reach the phonons' energy, the parabola is fitted where it comes nearest to that, and is rough. In the coupling, a split-off band counts by its Boltzmann factor at 300 K, or is left out if it's over 0.04 eV away and flat in some direction. A polaron's mass is the conductivity mass times the factor that Feynman's whole solution gives for the ellipsoid that best fits its band.", "With so narrow a calculated gap, ε∞ and a light band's mass can be far off, and the polarons' values with them.", "The remaining notes are on the crystal's structure and ground state.", "At its size, the gap in r²SCAN is typically 20 to 40% too narrow, by our tests, and can be under half the real one."]}, "run_times": {"this_property": ["r²SCAN DFPT Γ-point phonons, permittivity and Born charges with their ground state (14 atoms, 4×4×4 k-mesh, 6×6×6 k-mesh for the density and further k-points of its own for the field's response): 67 s on 16 vCPUs (AMD EPYC).", "r²SCAN single point with band energies, 2 runs (14 atoms, 3×3×3 k-mesh): 7 s (bands at 1 k-point) and 21 s (bands at 50 k-points) on 4 vCPUs (AMD EPYC).", "r²SCAN single point with band energies (14 atoms, 3×3×3 k-mesh, bands at 106 k-points): 14 s on 16 vCPUs (AMD EPYC).", "Together these used 23 vCPU-minutes."]}}